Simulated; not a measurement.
{"formula": "Li2IrPdN", "space_group": "P4/mmm", "property": "relaxed structure and formation energy", "method": {"name": "r²SCAN", "program": "dft", "known_error": "On compounds other than oxides and halides in our tests, it missed measured formation enthalpies by 0.06 eV per atom and volumes by 1.6% on average. Its competing phases and elements may have used any of our builds. Put on one zero, their energies agreed within 0.13 meV per atom in nine of ten, but about one magnetic run in fifty ended in another state."}, "notes": ["A learned potential took the relaxation's first steps, and DFT finished it. No distortion of lower symmetry was looked for, except any that an order of spins or orbitals brings, so the crystal may be unstable against one.", "The values with spin–orbit coupling rest on a further run, with no atom moved. All the others leave it out.", "The hull is built from a list of measured and predicted phases of these elements, in the same method. Most of those were relaxed by a learned potential and then loosely by DFT, which in a few left the potential's cell as it was.", "In our tests the cohesive energies of 22 transition metals missed by 0.4 eV per atom on average, and a compound carries its elements' errors in proportion.", "The states at the Fermi level are averaged over about 0.1 eV.", "The formation energy is relative to bcc Li, fcc Ir, fcc Pd (ferromagnetic in r²SCAN, unlike the real metal; the moments lower that metal by about 10 meV per Pd atom) and N₂ molecules.", "Our list of phases has no other structure of this formula, so none was compared."], "structure": {"cell": {"a": 4.009, "c": 3.74}, "sites": [["Li", "2e", 0, 0.5, 0.5], ["Ir", "1a", 0, 0, 0], ["Pd", "1c", 0.5, 0.5, 0], ["N", "1b", 0, 0, 0.5]], "relaxed_in": "r²SCAN", "before_relaxation": {"source": "a calculated one from the Alexandria database", "space_group": "P4/mmm", "cell": {"a": 4.076, "c": 3.758}, "sites": [["Li", "2e", 0, 0.5, 0.5], ["Ir", "1a", 0, 0, 0], ["Pd", "1c", 0.5, 0.5, 0], ["N", "1b", 0, 0, 0.5]]}}, "values": {"formation_energy_eV_per_atom": -0.358, "energy_above_hull_meV_per_atom": 20, "cohesive_energy_eV_per_atom": 4.19, "band_gap_eV": 0.0, "states_at_fermi_level_per_eV_per_atom": 0.26, "unenhanced_sommerfeld_coefficient_mJ_per_K2_per_mol_of_atoms": 0.61, "density_g_per_cm3": 9.02, "volume_Å3_per_atom": 12.02, "magnetic_order": "none", "formation_energy_with_spin_orbit_eV_per_atom": -0.354, "band_gap_with_spin_orbit_eV": 0.0, "states_at_fermi_level_with_spin_orbit_per_eV_per_atom": 0.27, "dimensions_of_bonding": 3, "is_polar": false, "nearest_neighbours_Å": {"Ir–N": 1.87, "Li–N": 2.0, "Li–Pd": 2.74}, "neighbours": {"Li": "2 N at 2.00 Å (180° apart), 4 Ir at 2.74 Å and 4 Pd at 2.74 Å", "Ir": "2 N at 1.87 Å (180° apart), 8 Li at 2.74 Å and 4 Pd at 2.83 Å", "Pd": "8 Li at 2.74 Å and 4 Ir at 2.83 Å [cuboctahedron]", "N": "2 Ir at 1.87 Å and 4 Li at 2.00 Å [NIr₂Li₄ octahedron]"}, "shortest_distances_of_other_pairs_Å": {"Li–Li": 2.83, "Ir–Ir": 3.74, "Pd–Pd": 3.74}, "lowest_mixture_of_other_formulas": [{"formula": "Li2IrN", "space_group": "Immm", "share_of_atoms": 0.667, "formation_energy_eV_per_atom": -0.451, "structure_is_from": "our own calculations"}, {"formula": "LiPd3", "space_group": "Cmmm", "share_of_atoms": 0.267, "formation_energy_eV_per_atom": -0.288, "structure_is_from": "Alexandria"}, {"formula": "N2", "space_group": "Pa-3", "share_of_atoms": 0.033, "formation_energy_eV_per_atom": -0.016, "structure_is_from": "the Materials Project"}, {"formula": "Ir", "share_of_atoms": 0.033}], "energy_above_that_mixture_meV_per_atom": 20}, "notes_on_the_results": {"notes": ["The relaxed crystal is itself among the listed phases, one from Alexandria.", "No lower state came from starting with parallel or opposed spins."]}, "run_times": {"relaxation_and_ground_state": ["The learned potential PET-MAD, first guess at the structure, which DFT may not use (5 atoms): 12 s on 4 vCPUs (AMD EPYC).", "r²SCAN single point, 13 runs: from 4 s (5 atoms, 588 k-points, light settings) to 16 s (10 atoms, 252 k-points, spin-polarised, light settings) on 4 vCPUs (Intel Xeon), summing to 2.0 min.", "r²SCAN relaxation, 2 runs (5 atoms, 5 steps): 9 s (600 k-points) and 16 s (1,458 k-points) on 4 vCPUs (Intel Xeon).", "r²SCAN single point with band energies (5 atoms, 686 k-points, bands at 326 k-points): 12 s on 4 vCPUs (Intel Xeon).", "r²SCAN single point with density of states (5 atoms, 288 k-points, 2,304-point k-mesh for the density of states): 10 s on 4 vCPUs (Intel Xeon).", "r²SCAN+SOC single point with density of states (5 atoms, 288 k-points, 2,304-point k-mesh for the density of states): 11 s on 16 vCPUs (Intel Xeon).", "Together these used 15 vCPU-minutes."]}}